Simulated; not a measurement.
{"formula": "VO(SeO3)·H2O", "space_group": "P-1", "property": "orbital make-up of the electronic states", "method": {"name": "r²SCAN+U+rVV10 (U = 1 eV on V), with Löwdin's projections of the states", "program": "our DFT code", "known_error": "In our tests on eleven compounds of Cr to Ni, VASP's U, which acts on other orbitals than our DFT code's, gave the d states 1 to 9 points more of the valence edge, in one made the lowest empty state another band's, and moved the d states' centre up by up to 0.4 eV and the anion's p down by up to 0.6 in the five where those were compared, while another choice of orbitals often changes a share by 10 to 60% of itself."}, "notes": ["Our DFT code projects the states on free atoms' orbitals, made orthogonal by Löwdin's method, and our own script averages over energy, so counts and shares are approximate.", "A shell's centre is the mean energy of the middle 80% of its filled states, over all its element's atoms, and its marks are the means around their 10% and 90% points. Its count includes its share of the bonds, so a formally empty shell has one too.", "What a shell has below the lowest energy that is counted, as in the 2s bands of N, O and F, is left out, so its count can be short.", "Energies are from the valence-band top, and states are counted down to −12 eV. A shell may have gaps between its marks, so its centre is a mean and needn't be a level. Weight in a distant band can pull a mark far out, and the centre too.", "The U lowers the filled states of the shell that it acts on and raises the empty ones, so these figures depend on its size.", "The shares of the highest filled and the lowest empty state are means over any states that are degenerate with them. Those within 0.3 eV can differ, since a flatter band nearby can outweigh that state.", "The rest of the states lies in shells that aren't named, such as most elements' outer s, or in no orbital, as between the atoms. Most metals' empty p shells aren't projected on, so their neighbours' counts and shares take in part of that weight.", "These states are calculated without spin–orbit coupling, which would split Se 4p.", "The remaining notes are on the crystal's structure and ground state.", "r²SCAN+U+rVV10 can choose the wrong magnetic order, or give one to a crystal that really has none.", "A U can give moments to a compound with one d electron that really has none, as it does the metal SrVO₃, and VO₂, whose ions really pair."], "caution": "The crystal's structure or ground state is in some doubt; see the notes after the results.", "structure": {"cell": {"a": 5.813, "b": 6.063, "c": 6.291, "alpha": 93.62, "beta": 101.24, "gamma": 116.15}, "sites": [["V", "2i", 0.2273, 0.2092, 0.1891], ["H", "2i", 0.312, 0.7973, 0.0496], ["H", "2i", 0.4777, 0.8892, 0.2939], ["Se", "2i", 0.1522, 0.308, 0.6596], ["O", "2i", 0.1105, 0.4016, 0.2103], ["O", "2i", 0.1273, 0.1111, 0.8585], ["O", "2i", 0.307, 0.1918, 0.5129], ["O", "2i", 0.3611, 0.92, 0.1788], ["O", "2i", 0.3976, 0.5776, 0.8065]], "relaxed_in": "r²SCAN+U+rVV10 (U = 1 eV on V)", "starting_structure": "a calculated one from the Materials Project"}, "values": {"filled_shells": {"V 3d": {"electrons_per_atom": 3.0, "centre_eV": -3.03, "lower_mark_eV": -6.2, "upper_mark_eV": -0.1}, "H 1s": {"electrons_per_atom": 0.3, "centre_eV": -8.03, "lower_mark_eV": -8.7, "upper_mark_eV": -5.1}, "Se 4p": {"electrons_per_atom": 2.0, "centre_eV": -6.02, "lower_mark_eV": -7.4, "upper_mark_eV": -2.4}, "O 2p": {"electrons_per_atom": 4.8, "centre_eV": -4.0, "lower_mark_eV": -7.4, "upper_mark_eV": -2.0}}, "shares_within_0.3_eV_of_the_valence_band_top_percent": {"V 3d": 73, "O 2p": 22, "Se 4p": 3, "the rest": 2}, "shares_within_0.3_eV_of_the_conduction_band_bottom_percent": {"V 3d": 64, "O 2p": 23, "Se 4p": 9, "H 1s": 1, "the rest": 4}, "shares_of_the_highest_filled_state_percent": {"V 3d": 71, "O 2p": 25, "Se 4p": 1, "the rest": 2}, "shares_of_the_lowest_empty_state_percent": {"V 3d": 62, "O 2p": 19, "Se 4p": 13, "H 1s": 1, "the rest": 5}}, "ground_state": {"method": "r²SCAN+U+rVV10", "program": "our DFT code", "energy_above_hull_meV_per_atom": 7, "magnetic_order": "antiferromagnetic", "kind_of_order_is_decided_in_this_method": false}, "notes_on_the_results": {"notes": ["The remaining notes are on the crystal's structure and ground state.", "The magnetic order is undecided, since the lowest states are too close to rank with confidence.", "The gap depends on the order: in r²SCAN+U+rVV10 and on the same k-points, another state, with a net moment of 1.0 μB per formula unit, has a gap that is 0.19 eV narrower.", "The electrons with a U may settle in several states, and this is the lowest that a search found in this cell."]}, "run_times": {"this_property": ["Our DFT code, r²SCAN+U+rVV10 single point with density of states (36 atoms, 48 k-points, 486-point k-mesh for the density of states, spin-polarised): 4.4 min on 16 vCPUs (AMD EPYC)."]}}